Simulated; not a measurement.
{"formula": "NpHf2Se6", "space_group": "C2/m", "property": "relaxed structure and formation energy", "method": {"name": "r²SCAN+rVV10", "program": "dft", "known_error": "On compounds of Pa to Cm in our tests, with or without rVV10, it missed over 50 measured formation enthalpies by 0.07 to 0.08 eV per atom and 147 volumes by 2.2% on average."}, "notes": ["The values with spin–orbit coupling rest on a further run, with no atom moved and the spins started along c. All the others leave it out. With Pa to Cm we haven't tested the coupling's effect on the formation energy against measurement, and it can differ much between functionals and between programs.", "The hull is built from a list of measured and predicted phases of these elements, in the same method. Most of those were relaxed by a learned potential and then loosely by DFT, which in a few left the potential's cell as it was.", "In our tests the cohesive energies of 22 transition metals missed by 0.4 eV per atom on average, and a compound carries its elements' errors in proportion.", "In our tests the cohesive energies of Th to Cm missed by up to 1 eV per atom.", "A label such as Se1 counts that element's sites, in the structure's order.", "Our list of phases has no other structure of this formula, so none was compared.", "A partly filled 5f shell has several states in r²SCAN, and a calculation can end in one that is up to 0.1 eV per atom above the lowest, with another gap and another ranking of the magnetic orders.", "The moments on neptunium are the spins alone, without the orbital moment, which opposes the spin and is usually as large or larger. The real moments on neptunium, and their order, may be quite different, or they may vanish.", "Neptunium has no stable isotope, so this crystal is radioactive.", "r²SCAN+rVV10 can choose the wrong magnetic order, or give one to a crystal that really has none."], "values": {"formation_energy_eV_per_atom": -1.515, "energy_above_hull_meV_per_atom": 63, "cohesive_energy_eV_per_atom": 5.35, "band_gap_eV": 1.06, "gap_is_direct": false, "least_direct_gap_eV": 1.16, "density_g_per_cm3": 7.19, "volume_Å3_per_atom": 27.39, "magnetic_order": "antiferromagnetic", "kind_of_order_is_decided_in_this_method": true, "net_moment_μB_per_formula_unit": 0.0, "formation_energy_with_spin_orbit_eV_per_atom": -1.512, "band_gap_with_spin_orbit_eV": 1.0, "dimensions_of_bonding": 2, "is_polar": false, "nearest_neighbours_Å": {"Hf–Se": 2.65, "Np–Se": 2.81}, "neighbours": {"Np": "6 Se (4 at 2.81 and 2 at 2.82 Å) [NpSe₆ octahedron, angles 85 to 95°]", "Hf": "6 Se (1 at 2.65, 1 at 2.67 and 4 at 2.69 Å) [HfSe₆ octahedron]", "Se1": "2 Hf at 2.69 Å and 1 Np at 2.82 Å", "Se2": "3 Hf (1 at 2.65 and 2 at 2.69 Å)", "Se3": "1 Hf at 2.67 Å and 2 Np at 2.81 Å"}, "shortest_distances_of_other_pairs_Å": {"Hf–Hf": 3.75, "Np–Np": 3.87, "Np–Hf": 3.96}, "lowest_mixture_of_other_formulas": [{"formula": "HfSe2", "space_group": "P-3m1", "share_of_atoms": 0.667, "formation_energy_eV_per_atom": -1.545, "structure_is_from": "the Materials Project"}, {"formula": "NpSe2", "space_group": "Pbcm", "share_of_atoms": 0.333, "formation_energy_eV_per_atom": -1.643, "structure_is_by_analogy": true}], "energy_above_that_mixture_meV_per_atom": 63}, "structure": {"cell": {"a": 16.806, "b": 3.871, "c": 7.763, "beta": 102.48}, "sites": [["Np", "2a", 0, 0, 0], ["Hf", "4i", 0.3295, 0, 0.6585], ["Se", "4i", 0.1717, 0, 0.1021], ["Se", "4i", 0.1677, 0, 0.5815], ["Se", "4i", 0.4919, 0, 0.7348]], "relaxed_in": "r²SCAN+rVV10", "before_relaxation": {"source": "a calculated one from the Alexandria database", "space_group": "C2/m", "cell": {"a": 17.82, "b": 3.868, "c": 8.298, "beta": 107.96}, "sites": [["Np", "2a", 0, 0, 0], ["Hf", "4i", 0.3294, 0, 0.6585], ["Se", "4i", 0.1666, 0, 0.1126], ["Se", "4i", 0.1723, 0, 0.5711], ["Se", "4i", 0.4877, 0, 0.7491]]}}, "notes_on_the_results": {"notes": ["DFT reaches this structure both by itself and after a learned potential has taken the relaxation's first steps. No distortion of lower symmetry was looked for, except any that an order of spins or orbitals brings, so the crystal may be unstable against one.", "Through its 6 Se, Np shares edges with 2 Np and 4 Hf. Through its 6 Se, Hf shares edges with 2 Np and 4 Hf.", "The strongest bonds, judged by their lengths, form layers, and the shortest contact between those is Se–Se at 3.71 Å.", "The formation energy is relative to α-Np, hcp Hf and trigonal Se.", "Its gap is called direct or indirect in the zone of the magnetic cell, which is twice as large as the crystal's primitive cell and folds its bands. r²SCAN puts the filled 5f levels of neptunium too high and the empty ones too low, so the real gap may be much wider than r²SCAN's."]}, "run_times": {"relaxation_and_ground_state": ["The learned potential PET-OMat, first guess at the structure, which DFT may not use (9 atoms): 7 s on 4 vCPUs (AMD EPYC).", "r²SCAN+rVV10 single point, 3 runs (9 atoms, spin-polarised): from 1.8 min (36 k-points) to 2.7 min (80 k-points, light settings) on 4 vCPUs (Intel Xeon), summing to 6.4 min.", "r²SCAN+rVV10 single point, 13 runs (spin-polarised): from 21 s (9 atoms, 160 k-points, light settings) to 6.4 min (36 atoms, 20 k-points, light settings) on 16 vCPUs, summing to 29 min.", "r²SCAN+rVV10 relaxation, 6 runs (spin-polarised): from 48 s (9 atoms, 80 k-points, 4 steps) to 18 min (18 atoms, 3×3×3 k-mesh, 7 steps) on 16 vCPUs, summing to 27 min.", "r²SCAN+rVV10 relaxation (18 atoms, 96 k-points, spin-polarised, 4 steps): 26 min on 32 vCPUs (Intel Xeon).", "r²SCAN+rVV10 relaxation, with its SCF unconverged, 2 runs (18 atoms, spin-polarised): 2.6 min (3×3×3 k-mesh) and 2.7 min (96 k-points) on 16 vCPUs.", "r²SCAN+rVV10 single point with band energies, 5 runs (18 atoms, spin-polarised): from 2.2 min (12 k-points, bands at 14 k-points) to 28 min (96 k-points, bands at 30 k-points) on 16 vCPUs, summing to 75 min.", "r²SCAN+rVV10+SOC single point with band energies (18 atoms, 12 k-points, bands at 14 k-points): 20 min on 16 vCPUs (Intel Xeon).", "Together these used 56 vCPU-hours."]}}